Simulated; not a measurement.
{"formula": "KYMgS3", "space_group": "P2_1/m", "property": "effective masses", "method": {"name": "r²SCAN+rVV10 without spin–orbit coupling or phonons, as the bare bands' conductivity masses, averaged over each edge's carriers at 300 K", "program": "The DFT code and BoltzTraP2 26.3.1", "known_error": "In our tests against HSE06 with spin–orbit coupling, r²SCAN's mean masses were 8% off for the electrons of 12 semiconductors and 13% off for the holes of nine, which were mostly too light."}, "notes": ["A carrier's mass is the harmonic mean over directions.", "The distance to the next band is the least at one k-point, among the states within 0.1 eV of the edge.", "Coordinates of k are in the reciprocal axes of the conventional cell.", "The remaining notes are on the crystal's structure and ground state.", "The gap in r²SCAN+rVV10 is typically 20 to 30% too narrow, by our tests."], "structure": {"cell": {"a": 8.57, "b": 4.077, "c": 9.47, "beta": 105.55}, "sites": [["K", "2e", 0.2027, 0.25, 0.2235], ["Y", "2e", 0.6667, 0.25, 0.1354], ["Mg", "2e", 0.0864, 0.25, 0.6093], ["S", "2e", 0.1156, 0.25, 0.8652], ["S", "2e", 0.5397, 0.25, 0.8445], ["S", "2e", 0.7999, 0.25, 0.4604]], "relaxed_in": "r²SCAN+rVV10", "starting_structure": "a calculated one from the Open Quantum Materials Database"}, "values": {"electron_mass_mₑ": 0.68, "electron_masses_by_direction_mₑ": {"along b": 0.36, "along a": 0.7, "normal to the ab plane": 6.2}, "electron_density_of_states_mass_mₑ": 0.98, "effective_density_of_conduction_states_at_300_K_per_cm3": 2.5e+19, "conduction_bottom_at": "Γ", "distance_to_the_next_conduction_band_eV": 0.54, "hole_mass_mₑ": 2.2, "hole_masses_by_direction_mₑ": {"at 3° from a": 1.1, "along b": 3.0, "at 3° from the normal to the ab plane": 12}, "hole_density_of_states_mass_mₑ": 3.4, "effective_density_of_valence_states_at_300_K_per_cm3": 1.6e+20, "valence_top_at": "zone-boundary point k = (0, 0, 0.5)", "distance_to_the_next_valence_band_eV": 0.04}, "ground_state": {"method": "r²SCAN+rVV10", "program": "dft", "energy_above_hull_meV_per_atom": 110, "magnetic_order": "none"}, "run_times": {"this_property": ["r²SCAN+rVV10 single point with band energies, 6 runs (12 atoms, 36 k-points): from 8 s (bands at 239 k-points) to 26 s (bands at 256 k-points) on 16 vCPUs (Intel Xeon), summing to 85 s.", "BoltzTraP2, band interpolation and Boltzmann transport (12 atoms, 7 bands, 794 irreducible k-points): 29 s on 4 vCPUs (Intel Xeon).", "Together these used 25 vCPU-minutes."]}}